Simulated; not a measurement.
{"formula": "Y2NiSn2", "space_group": "C2/m", "property": "Bader charges", "method": {"name": "r²SCAN, with Bader's analysis of the density", "program": "our DFT code", "known_error": "In our tests on over 100 crystals, our DFT code's and VASP's mean charges of an element differed by 0.01 e in the median, and by about 0.3 e at most, in perchlorates, where our DFT code's match a calculation with all the electrons."}, "notes": ["Sites are numbered by element in the order of the structure's list, and are given only where an element's atoms differ by 0.05 e or more.", "A Bader charge is not an oxidation state: in a salt it's usually smaller, and in an alloy it also counts how the atoms share the space.", "Our own script averages the atoms' charges, and gives any maximum of the density on a bond between two like atoms of a non-metal or metalloid to those atoms.", "Electrons between the atoms, as in an electride, count as an atom's unless the density has a maximum there.", "The values leave out spin–orbit coupling."], "caution": "The crystal's structure or ground state is in some doubt; see the notes after the results.", "structure": {"cell": {"a": 10.884, "b": 4.447, "c": 10.801, "beta": 117.31}, "sites": [["Y", "4i", 0.0021, 0, 0.3324], ["Y", "4i", 0.1855, 0, 0.1116], ["Ni", "4i", 0.2782, 0, 0.6588], ["Sn", "4i", 0.3396, 0, 0.4397], ["Sn", "4i", 0.4804, 0, 0.1258]], "relaxed_in": "r²SCAN", "starting_structure": "a calculated one from the Alexandria database"}, "values": {"mean_charges_e": {"Y": 1.58, "Ni": -0.89, "Sn": -1.14}, "charges_of_unlike_sites_e": {"Sn1": -0.73, "Sn2": -1.54}, "mean_basin_volumes_Å3": {"Y": 17.4, "Ni": 19.5, "Sn": 31.0}}, "ground_state": {"method": "r²SCAN", "program": "our DFT code", "energy_above_hull_meV_per_atom": 19, "magnetic_order": "ferromagnetic", "kind_of_order_is_decided_in_this_method": false}, "notes_on_the_results": {"notes": ["The remaining notes are on the crystal's structure and ground state.", "The magnetic order is undecided, since the lowest states are too close to rank with confidence. DFT often gives a metal weak moments that the real one lacks, so this one's may not be real."]}, "run_times": {"this_property": ["Our DFT code, r²SCAN single point with Bader charges (10 atoms, 512 k-points, spin-polarised): 82 s on 16 vCPUs (AMD EPYC)."]}}